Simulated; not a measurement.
{"material": "amorphous Si₆₀B₂₂Al₁₃Zr₅ oxide", "family": "silicate glasses and oxynitrides", "design": {"base": "Si", "second": "Al", "second_percent": 13, "third": "B", "third_percent": 22, "fourth": "Zr", "fourth_percent": 5, "nitrogen": 0}, "nominal_atomic_percent": {"Al": 4.6, "B": 7.79, "O": 64.6, "Si": 21.24, "Zr": 1.77}, "method": "One cell of this glass, which learned potentials quenched from the melt and DFT then relaxed. One cell's values scatter about the glass's. Springs kept the hot anions from pairing. So fast a quench leaves more disorder than a real glass has, and the composition may really crystallise or unmix. VASP then calculated the cells in r²SCAN+rVV10 at one k-point, without spin. A cell counts as relaxed if no force is over 0.15 eV/Å. A learned potential proposes how the ions follow a strain or a field, and directions in which it slides are pinned. That can leave one cell's modulus a fifth too high. The moduli are Voigt's averages, an upper bound. Neighbours are counted within 1.32 times the cation's usual distance to its three nearest anions, and their means are over the cations. The mean bond length averages each kind of bond's median. The formation energy is from the elements' crystals and molecules, whose runs had their own cutoff and k-meshes, with no correction. The electrons' responses are plain r²SCAN's. The spectrum is of independent electrons on a finer mesh, with the empty bands raised by HSE06's shift. Tauc's line is fitted where α is 30,000 to 100,000 per cm, and no gap is given where it ends well below the cells' lowest transitions. The index is at 633 nm, from ε∞ in a finite field, with that spectrum's dispersion.", "check_against_measurements": {"summary": "Against measurements on dense films and bulk glasses of oxides and oxynitrides, this method's mean error, and its root-mean-square error in a change, were: density 1% low and 5% (45 cases); Young's modulus 18% low and 21% (29 cases); index 1% high and 3% (34 cases); dielectric constant κ 3% low and 37% (76 cases); Tauc gap 13% low and 23% (31 cases, and 1 with no value). Over amorphous materials of all sorts, they were 1% high and 2% for 50 bond lengths, and 1% high and 13% for 53 coordination numbers. No formation energy or thermal conductivity was compared.", "properties": {"density": {"bar": "met", "least_change_taken_as_resolved": "12%"}, "Young's modulus": {"bar": "missed, with an error in a change of 21% (23% among films), against a bar of 11% and 64% for predicting no change", "least_change_taken_as_resolved": "26%"}, "refractive index": {"bar": "missed, with an error in a change of 4.1% among films, against a bar of 3.5% and 19% for predicting no change", "least_change_taken_as_resolved": "7%"}, "dielectric constant κ": {"bar": "missed, with an error in a change of 37% (45% among films), against a bar of 15% and 90% for predicting no change", "least_change_taken_as_resolved": "57%"}, "Tauc gap": {"bar": "missed, with an error in a change of 23%, against a bar of 9% and 39% for predicting no change", "least_change_taken_as_resolved": "26%"}, "mean bond length": {"bar": "missed, with an error in a change of 2.7% among films, against a bar of 2% and 22% for predicting no change", "least_change_taken_as_resolved": "4%"}, "mean coordination number": {"bar": "missed, with an error in a change of 13% (15% among films), against a bar of 10% and 69% for predicting no change", "least_change_taken_as_resolved": "17%"}}}, "atoms_in_the_cell": {"Al": 4, "B": 8, "O": 64, "Si": 21, "Zr": 2}, "density_g_per_cm3": 2.524, "youngs_modulus_gpa": 69.539, "mean_coordination": 3.886, "mean_bond_length_angstrom": 1.624, "formation_energy_ev_per_atom": -2.913, "static_dielectric_constant": 5.038, "refractive_index": 1.55, "tauc_gap_ev": 5.613, "bulk_modulus_gpa": 55.38, "shear_modulus_gpa": 26.938, "electronic_dielectric_constant": 2.371, "hse06_gap_between_levels_at_gamma_ev": 6.214, "failures": [], "structure_from_the_learned_potential": {"cubic_cell_side_angstrom": 10.956, "positions_angstrom": {"Al": [[9.777, 1.875, 6.592], [7.161, 0.81, 8.769], [10.579, 5.2, 7.178], [5.415, 5.052, 10.608]], "B": [[0.617, 2.364, 2.85], [1.316, 4.562, 9.097], [7.29, 8.985, 8.335], [9.915, 5.564, 4.477], [7.173, 9.64, 2.444], [8.343, 0.314, 5.699], [6.01, 0.53, 6.266], [2.882, 4.008, 5.318]], "O": [[4.238, 8.393, 1.644], [9.777, 6.185, 8.322], [2.263, 0.222, 5.491], [1.199, 4.819, 7.767], [8.436, 7.225, 3.811], [5.474, 1.636, 1.542], [0.568, 5.215, 10.046], [6.721, 10.316, 1.349], [2.85, 2.717, 5.73], [9.403, 10.644, 6.412], [8.703, 1.53, 5.254], [6.351, 5.635, 3.246], [10.355, 7.885, 1.89], [6.638, 6.141, 5.75], [2.167, 3.599, 9.559], [8.72, 4.96, 4.61], [4.045, 4.747, 5.311], [10.603, 8.538, 4.339], [6.819, 1.374, 10.346], [6.951, 3.939, 7.439], [8.514, 9.565, 2.767], [2.941, 1.675, 0.823], [7.41, 10.098, 9.045], [7.088, 10.758, 5.739], [9.126, 5.983, 10.916], [5.341, 5.902, 9.011], [10.734, 5.533, 3.42], [5.998, 1.007, 7.503], [4.109, 6.999, 7.125], [3.465, 10.225, 10.883], [1.924, 7.537, 5.558], [2.38, 5.932, 2.747], [3.865, 7.938, 9.839], [3.61, 1.392, 9.281], [9.345, 3.592, 0.985], [10.758, 1.631, 2.049], [10.794, 7.76, 10.187], [1.696, 4.535, 4.84], [8.693, 3.903, 9.476], [0.515, 1.765, 6.667], [4.917, 0.676, 5.45], [9.811, 1.303, 10.589], [6.914, 4.572, 0.291], [1.3, 0.527, 9.957], [6.085, 8.305, 8.271], [10.924, 8.558, 6.952], [10.514, 6.238, 5.667], [6.254, 8.97, 3.231], [4.509, 3.434, 10.624], [10.234, 10.29, 8.82], [4.567, 5.942, 0.826], [10.756, 9.999, 0.483], [3.809, 10.092, 3.639], [4.241, 7.568, 4.243], [8.137, 1.439, 1.691], [0.9, 1.857, 4.07], [4.057, 3.625, 2.347], [3.874, 9.307, 6.137], [4.292, 3.675, 7.958], [1.846, 8.289, 0.717], [8.527, 1.791, 7.996], [8.398, 8.525, 7.658], [1.097, 3.571, 2.431], [9.607, 3.718, 6.986]], "Si": [[9.712, 9.478, 7.53], [10.293, 6.276, 9.828], [9.521, 1.994, 1.09], [8.329, 3.44, 8.015], [0.233, 8.456, 0.627], [3.52, 7.791, 5.753], [10.738, 0.049, 10.178], [8.463, 4.512, 0.006], [6.801, 0.946, 0.926], [3.618, 3.005, 9.205], [3.721, 10.625, 5.182], [1.602, 1.695, 5.51], [9.457, 8.303, 3.177], [7.438, 6.01, 4.353], [4.823, 7.419, 8.647], [2.796, 0.676, 10.493], [4.242, 2.582, 1.168], [1.298, 4.925, 3.3], [0.319, 7.787, 5.595], [4.647, 8.811, 3.146], [3.355, 8.657, 0.287]], "Zr": [[5.376, 5.009, 6.89], [4.39, 5.551, 2.684]]}}, "structure_relaxed_by_dft": {"cubic_cell_side_angstrom": 10.941, "positions_angstrom": {"Al": [[9.769, 1.832, 6.603], [7.14, 0.811, 8.757], [10.571, 5.184, 7.152], [5.409, 5.028, 10.583]], "B": [[0.602, 2.361, 2.88], [1.321, 4.556, 9.078], [7.276, 8.967, 8.328], [9.901, 5.555, 4.463], [7.161, 9.629, 2.439], [8.329, 0.324, 5.664], [5.999, 0.534, 6.228], [2.874, 4.015, 5.324]], "O": [[4.23, 8.352, 1.643], [9.769, 6.173, 8.295], [2.25, 0.219, 5.456], [1.209, 4.818, 7.744], [8.425, 7.228, 3.809], [5.466, 1.652, 1.557], [0.575, 5.217, 10.03], [6.693, 10.31, 1.35], [2.828, 2.722, 5.743], [9.39, 10.657, 6.414], [8.699, 1.544, 5.239], [6.343, 5.641, 3.225], [10.34, 7.866, 1.885], [6.621, 6.149, 5.742], [2.17, 3.589, 9.542], [8.698, 4.962, 4.604], [4.045, 4.746, 5.304], [10.592, 8.535, 4.332], [6.801, 1.383, 10.333], [6.961, 3.936, 7.448], [8.504, 9.563, 2.757], [2.935, 1.668, 0.826], [7.381, 10.086, 9.038], [7.076, 10.749, 5.683], [9.113, 5.979, 10.896], [5.333, 5.884, 8.995], [10.712, 5.512, 3.404], [5.997, 0.999, 7.471], [4.102, 6.99, 7.116], [3.469, 10.202, 10.881], [1.928, 7.529, 5.548], [2.367, 5.941, 2.729], [3.847, 7.916, 9.821], [3.616, 1.375, 9.266], [9.337, 3.593, 1.009], [10.735, 1.618, 2.076], [10.772, 7.76, 10.157], [1.692, 4.554, 4.84], [8.73, 3.882, 9.474], [0.523, 1.729, 6.722], [4.902, 0.689, 5.412], [9.802, 1.311, 10.587], [6.908, 4.545, 0.27], [1.303, 0.516, 9.948], [6.083, 8.27, 8.264], [10.918, 8.558, 6.94], [10.507, 6.232, 5.65], [6.245, 8.953, 3.228], [4.502, 3.42, 10.61], [10.215, 10.283, 8.813], [4.567, 5.93, 0.809], [10.732, 9.986, 0.489], [3.792, 10.071, 3.615], [4.24, 7.548, 4.231], [8.12, 1.437, 1.698], [0.835, 1.89, 4.128], [4.035, 3.635, 2.355], [3.881, 9.3, 6.118], [4.296, 3.663, 7.943], [1.838, 8.27, 0.716], [8.517, 1.778, 7.996], [8.392, 8.519, 7.645], [1.118, 3.55, 2.443], [9.61, 3.695, 6.971]], "Si": [[9.705, 9.475, 7.519], [10.28, 6.271, 9.805], [9.51, 1.992, 1.108], [8.344, 3.431, 8.014], [0.227, 8.443, 0.621], [3.523, 7.779, 5.74], [10.722, 0.054, 10.17], [8.464, 4.501, 0.009], [6.783, 0.953, 0.929], [3.619, 2.988, 9.189], [3.711, 10.613, 5.156], [1.586, 1.688, 5.538], [9.447, 8.303, 3.167], [7.424, 6.014, 4.342], [4.811, 7.4, 8.635], [2.8, 0.664, 10.482], [4.228, 2.588, 1.175], [1.297, 4.921, 3.291], [0.325, 7.779, 5.583], [4.641, 8.792, 3.137], [3.348, 8.631, 0.288]], "Zr": [[5.386, 4.999, 6.886], [4.378, 5.565, 2.675]]}}, "run_times": ["melt and quench on the learned potential PET-MAD-S 1.6 (with VASP's single points, to correct its pressure), 6 runs (96 to 101 atoms): 5,942 to 6,387 s each on 4 vCPUs (AMD EPYC).", "r²SCAN+rVV10 relaxation in VASP, 6 runs (96 to 101 atoms): 366 to 1,446 s each on 16 vCPUs (AMD EPYC).", "r²SCAN response to a field in VASP, 4 runs (96 to 99 atoms): 1,230 to 1,952 s each on 16 vCPUs (AMD EPYC).", "r²SCAN+rVV10 force constants in VASP, 4 runs (96 to 99 atoms): 457 to 1,535 s each on 16 vCPUs (AMD EPYC).", "r²SCAN+rVV10 elastic constants in VASP, 6 runs (96 to 101 atoms): 816 to 1,838 s each on 16 vCPUs (AMD EPYC).", "HSE06 levels in VASP, 4 runs (96 to 99 atoms): 156 to 207 s each on 16 vCPUs (AMD EPYC, Intel Xeon).", "r²SCAN optical spectrum in VASP, 4 runs (96 to 99 atoms): 546 to 682 s each on 16 vCPUs (AMD EPYC).", "r²SCAN response to a field in VASP (again, by damped steps, as the Born charges had missed their sum rule) (96 atoms): 2,025 s on 16 vCPUs (AMD EPYC)."]}